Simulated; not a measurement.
{"formula": "CoF2", "space_group": "P4_2/mnm", "property": "the formation energy and the cohesive energy", "method": {"name": "the RPA on formation and cohesion, starting from the crystal as relaxed in r²SCAN+U (U = 2.3 eV on Co)", "program": "VASP 6.6.1", "as_run": ["VASP calculated the energy by the RPA, with exact exchange, on r²SCAN's orbitals, for the structure that r²SCAN+U relaxed, and moved no atom."], "by_quantity": ["formation energy: RPA; from ferromagnetic hcp Co and F₂ molecules", "cohesive energy: RPA"], "in_general": "Exact exchange plus correlation in the random-phase approximation (RPA), on r²SCAN's orbitals, for the relaxed crystal, its elements and most free atoms, without vibrations. It takes metals and magnets. In our tests it missed 41 measured formation enthalpies by 0.05 eV per atom on average, and r²SCAN by 0.07. Twelve light insulators' cohesive energies were 0.1 to 0.4 eV per atom below the measurements in Goldzak et al. (2022). VASP gives the exchange and correlation energies. In a second check, our DFT code repeats them for the crystal and most elements, but no free atom. Our own scripts combine and extrapolate runs with several cutoffs, k-meshes, boxes and frozen cores.", "caveats": ["In our tests on six magnetic compounds with O, S or F and no f element, VASP's RPA missed the measured formation enthalpies by 0.05 eV per atom on average (r²SCAN by 0.08), and bound NiO 0.12 too weakly.", "The error is judged from the changes with the k-mesh and from tests against a second program. The cohesive energy's error also has an allowance for the free atoms, which is largest, and partly a guess, for an open d shell. Both errors leave out the RPA's own error.", "The RPA's orbitals, r²SCAN's and not PBEsol's, were chosen here partly because they matched measured energies and volumes slightly better, in tests that may have included this crystal."]}, "notes": ["VASP calculated the energy by the RPA, with exact exchange, on r²SCAN's orbitals, for the structure that r²SCAN+U relaxed, and moved no atom.", "In our tests on six magnetic compounds with O, S or F and no f element, VASP's RPA missed the measured formation enthalpies by 0.05 eV per atom on average (r²SCAN by 0.08), and bound NiO 0.12 too weakly. Our DFT code's RPA bound NiO and MnO 0.03 and 0.09 more weakly than VASP's did, so a formation energy's error allows 0.03 eV for each μB.", "The error is judged from the changes with the k-mesh and from tests against a second program. The cohesive energy's error also has an allowance for the free atoms, which is largest, and partly a guess, for an open d shell. Both errors leave out the RPA's own error. The calculations went as far as 80 k-points for CoF₂, with reduced cutoffs on the finest mesh."], "values": {"formation_energy_by_the_RPA_in_eV_per_atom": "-2.2 (from ferromagnetic hcp Co and F₂ molecules)", "cohesive_energy_by_the_RPA_in_eV_per_atom": 4.1}, "structure": {"cell": {"a": 4.689, "c": 3.189}, "sites": [["Co", "2a", 0, 0, 0], ["F", "4f", 0.3042, 0.3042, 0]], "relaxed_in": "r²SCAN+U (U = 2.3 eV on Co)", "starting_structure": "a measured one from the Crystallography Open Database"}, "notes_on_the_results": {"notes": ["Formation energy by the RPA: −2.20 ± 0.05 eV per atom, from ferromagnetic hcp Co (space group P6_3/mmc) and F₂ molecules, whose energies were found beforehand. r²SCAN makes the moments of metallic Co too large, so the magnetic part of its energy is the RPA's on PBEsol's orbitals, which in VASP raises the metal's energy by 0.09 eV for each Co atom. Solid Co is as r²SCAN+rVV10 relaxed it.", "r²SCAN+U itself gives a formation energy of −2.363 eV per atom, from Co's fitted energy and F₂'s fitted energy.", "Cohesive energy by the RPA: 4.10 ± 0.21 eV per atom, from free atoms, without zero-point motion. For comparison, it gives 4.2 ± 0.6 for ferromagnetic hcp Co and 0.72 for F₂ molecules, in eV per atom.", "On the same structure as the RPA, exact exchange alone gives 2.8 eV per atom.", "CoF₂ was run with spin, in the magnetic order that it was relaxed in, and r²SCAN's orbitals give it up to 2.7 μB on an atom."], "on_the_method": {"uncertainty_of_the_calculation": {"formation energy": "0.05 eV per atom", "cohesive energy": "0.21 eV per atom"}}}, "run_times": {"this_calculation": ["Choice of k-meshes: 1 s on 4 vCPUs (AMD EPYC).", "VASP, r²SCAN ground state, 2 runs (6 atoms, spin-polarised): 61 s (12 k-points) and 2.8 min (432 k-points) on 16 vCPUs (AMD EPYC).", "VASP, RPA@r²SCAN total energy with its ground state (6 atoms, 12 k-points, 540 eV cutoff, all bands, 360 eV response cutoff, spin-polarised): 25 min on 32 vCPUs (AMD EPYC).", "VASP, RPA@r²SCAN total energy at reduced cutoffs with its ground state (6 atoms, 12 k-points, 400 eV cutoff, bands to 220 eV, 150 eV response cutoff, spin-polarised): 2.2 min on 16 vCPUs (AMD EPYC).", "VASP, RPA@r²SCAN total energy at reduced cutoffs with its ground state, 2 runs (6 atoms, 400 eV cutoff, bands to 220 eV, 150 eV response cutoff, spin-polarised): 5.7 min (36 k-points) and 21 min (80 k-points) on 32 vCPUs (AMD EPYC).", "Together these used 29 vCPU-hours."]}}